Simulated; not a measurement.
{"formula": "PbS3O10", "space_group": "Pbcn", "property": "elastic stiffness", "method": {"name": "r²SCAN, from the stresses under strains of about 1% with the atoms relaxed, at 0 K", "program": "dft", "known_error": "In our tests of r²SCAN on semiconductors and insulators without moments, the bulk modulus was typically 6% from the measured one (167 crystals), and the shear modulus 4%, mostly too high (57)."}, "notes": ["The constants are the independent ones, in Voigt's notation, with x along a and y in the plane of a and b.", "The first three moduli are a polycrystal's, as Hill's means of Reuss's and Voigt's bounds, and they give the sound speeds and the Debye temperature. The hydrostatic bulk modulus is a single crystal's, in the limit of zero pressure. The minimum conductivity is Cahill's estimate of what vibrations alone would carry in the same solid fully disordered, at high temperature, and isn't the crystal's.", "An elastically stable crystal can still have unstable vibrations.", "The values leave out spin–orbit coupling.", "The remaining notes are on the crystal's structure and ground state.", "The gap in r²SCAN is typically 20 to 30% too narrow, by our tests.", "With spin–orbit coupling a gap in r²SCAN is usually too narrow, so it needn't be nearer the real one than the gap without."], "caution": "The crystal's structure or ground state is in some doubt; see the notes after the results.", "values": {"bulk_modulus_GPa": 28.3, "shear_modulus_GPa": 14.4, "young_modulus_GPa": 37.0, "poisson_ratio": 0.28, "elastically_stable": true, "elastic_constants_GPa": {"C11": 59.3, "C12": 19.6, "C13": 13.3, "C22": 36.8, "C23": 20.7, "C33": 53.9, "C44": 15.9, "C55": 12.9, "C66": 13.6}, "density_g_per_cm3": 4.0, "hydrostatic_bulk_modulus_GPa": 28.0, "bulk_modulus_bounds_GPa": [28.0, 28.6], "shear_modulus_bounds_GPa": [13.9, 14.9], "universal_anisotropy_index": 0.37, "bulk_over_shear_modulus": 1.96, "young_moduli_along_x_y_z_GPa": [48.7, 25.1, 42.2], "linear_compressibilities_along_x_y_z_per_TPa": [9.11, 16.8, 9.86], "longitudinal_sound_speed_km_per_s": 3.45, "transverse_sound_speed_km_per_s": 1.9, "mean_sound_speed_km_per_s": 2.12, "debye_temperature_K": 263, "minimum_lattice_thermal_conductivity_W_per_m_K": 0.7}, "structure": {"cell": {"a": 11.059, "b": 8.636, "c": 8.049}, "sites": [["Pb", "4c", 0, 0.211, 0.25], ["S", "4c", 0, 0.7857, 0.25], ["S", "8d", 0.1745, 0.4302, 0.597], ["O", "8d", 0.0071, 0.13, 0.9022], ["O", "8d", 0.1037, 0.4292, 0.0992], ["O", "8d", 0.1122, 0.3236, 0.755], ["O", "8d", 0.1608, 0.3368, 0.45], ["O", "8d", 0.2052, 0.0569, 0.1623]], "relaxed_in": "r²SCAN", "starting_structure": "a calculated one from the Materials Project"}, "ground_state": {"method": "r²SCAN", "program": "dft", "energy_above_hull_meV_per_atom": 0, "magnetic_order": "none"}, "notes_on_the_results": {"notes": ["The remaining notes are on the crystal's structure and ground state.", "The ground state's band edges weren't searched for again with spin–orbit coupling, so its gap with that may be too wide."]}, "run_times": {"this_property": ["r²SCAN relaxation in a fixed cell for the elastic constants, 6 runs (56 atoms, 24 k-points): from 2.8 min (7 steps) to 7.3 min (10 steps) on 4 vCPUs (Intel Xeon), summing to 30 min.", "r²SCAN relaxation in a fixed cell for the elastic constants (56 atoms, 24 k-points, 1 step): 9 s on 16 vCPUs (AMD EPYC).", "Together these used 2.0 vCPU-hours."]}}